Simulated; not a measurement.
{"formula": "K2CdTe2", "space_group": "Ibam", "property": "effective masses", "method": {"name": "r²SCAN+rVV10 without spin–orbit coupling or phonons, as the bare bands' conductivity masses, averaged over each edge's carriers at 300 K", "program": "The DFT code and BoltzTraP2 26.3.1", "known_error": "In our tests against HSE06 with spin–orbit coupling, r²SCAN's mean masses were 8% off for the electrons of 12 semiconductors and 13% off for the holes of nine, which were mostly too light."}, "notes": ["A carrier's mass is the harmonic mean over directions.", "The distance to the next band is the least at one k-point, among the states within 0.1 eV of the edge.", "Spin–orbit coupling on its heavy atoms can change the masses markedly.", "Coordinates of k are in the reciprocal axes of the conventional cell.", "The remaining notes are on the crystal's structure and ground state.", "The gap in r²SCAN+rVV10 is typically 20 to 30% too narrow, by our tests.", "With spin–orbit coupling a gap in r²SCAN+rVV10 is usually too narrow, so it needn't be nearer the real one than the gap without."], "caution": "Some of these results are doubtful; see the notes after them.", "values": {"electron_mass_mₑ": 0.69, "electron_masses_by_direction_mₑ": {"along b": 0.51, "along a": 0.7, "along c": 1.0}, "electron_density_of_states_mass_mₑ": 0.75, "effective_density_of_conduction_states_at_300_K_per_cm3": 1.6e+19, "conduction_bottom_at": "zone-boundary point k = (0, 1, 0)", "distance_to_the_next_conduction_band_eV": 0.48, "hole_mass_mₑ": 1.7, "hole_masses_by_direction_mₑ": {"along b": 1.5, "along a": 1.5, "along c": 2.1}, "hole_density_of_states_mass_mₑ": 2.1, "effective_density_of_valence_states_at_300_K_per_cm3": 7.6e+19, "valence_top_at": "Γ", "distance_to_the_next_valence_band_eV": 0.0}, "structure": {"cell": {"a": 7.417, "b": 14.177, "c": 7.115}, "sites": [["K", "8j", 0.182, 0.3595, 0], ["Cd", "4a", 0, 0, 0.25], ["Te", "8j", 0.2096, 0.1135, 0]], "relaxed_in": "r²SCAN+rVV10", "starting_structure": "a calculated one, made by putting other elements into a structure from the Materials Project or the Crystallography Open Database and relaxing it with the learned potential PET-OMat"}, "ground_state": {"method": "r²SCAN+rVV10", "program": "dft", "energy_above_hull_meV_per_atom": 0, "magnetic_order": "none"}, "notes_on_the_results": {"notes": ["HSE06 puts the conduction bottom at Γ, so the electrons' masses may differ from these."]}, "run_times": {"this_property": ["r²SCAN+rVV10 single point with band energies (10 atoms, 32 k-points, bands at 30 k-points): 13 s on 4 vCPUs (AMD EPYC).", "r²SCAN+rVV10 single point with band energies, 5 runs (10 atoms, 32 k-points): from 13 s (bands at 221 k-points) to 38 s (bands at 174 k-points) on 16 vCPUs, summing to 1.9 min.", "BoltzTraP2, band interpolation and Boltzmann transport (10 atoms, 5 bands, 490 irreducible k-points): 13 s on 4 vCPUs (AMD EPYC).", "Together these used 32 vCPU-minutes."]}}